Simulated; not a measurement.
{"step": "CH3NH2* → CH3* + NH2*", "face": "NiSi(111)", "about": "Part of a network of reactions for the thermal atomic layer deposition of NiSi on itself. The slab was cut from the crystal at rev-vdW-DF2's lattice (a = 5.156, b = 3.364, c = 5.600 Å), and is 8.2 Å thick, with its lowest 57% of atoms held and Ni and Si outermost. In rev-vdW-DF2 it had the lowest surface energy, by only 1 to 3%, of 39 endings of 9 low-index faces that aren't polar, each in its smallest cell, at chemical potentials midway between those of the film's equilibria with its two neighbouring solids. In rev-vdW-DF2's tests of this slab with Cl, CO and an adatom, a finer k-mesh than the energies' moved an energy of adsorption by up to 0.01 eV (0.8%), a wider cell (where the site was the same) by 0.009 eV (0.7%), and more held layers by 0.03 eV (2.3%), where the percentages are of those energies' mean size.", "method": "Plane-wave PAW DFT in our DFT code. rev-vdW-DF2 made the structures and vibrations, from starts that learned potentials proposed, and r²SCAN+rVV10, optB88-vdW and RPBE are single points on those structures. optB88-vdW is close kin to rev-vdW-DF2, so their agreement shows little, and RPBE has no dispersion, so it binds large fragments too weakly. A star marks what is adsorbed. Each fragment is alone in its cell on a clean face, where a film that grows is crowded and rough. Energies are electronic, with no zero-point energy unless they say so. The slab is Ni42Si48, with its lowest 51 atoms held, in a cell of 1.16 nm² by 25 Å, with a dipole correction. Its k-mesh is 2×2 shifted for structures and 3×3 shifted for energies, which are extrapolated from a Gaussian smearing of 0.2 eV. Each energy had a search for lower electronic states. rev-vdW-DF2's also tested for a magnet, and the other methods have spin only where it found one. Wavenumbers are with the slab held still, so by the reduced mass the stretch of a bond to one of its atoms is too low, by up to about half where that atom is much the lighter. Reactants and products are each at their lowest found, and apart, from runs that aren't among those timed here. Free molecules and solids were relaxed in rev-vdW-DF2 too, in cells and meshes of their own, and each method has one cutoff for them and the slab. Atoms count as bonded within 1.22 times the sum of their covalent radii plus 0.1 Å, and hollows of different stacking aren't told apart.", "search": "The learned potential PET-MAD began 18 scans and 40 guesses with the bonds half made, and refined the lowest, which it also tried at 24 other places. Another learned potential climbed from 32 copies of the lowest tops. DFT tried 4 of the lowest paths, and a lower one may exist. Moves between sites and conformers are taken to be faster than the step. One calculator jumped between all these structures, which is the likely cause of any warning on its trajectory's energy.", "known_errors": ["Against 15 barriers of small molecules on Ru, Rh, Ir and NiAl, derived from measurements (three are those of functionals that match molecular beams, one of them RPBE), the mean absolute error was 0.41 eV (46% of the mean size) in rev-vdW-DF2, 0.50 (55%) in r²SCAN+rVV10, 0.35 (39%) in optB88-vdW and 0.16 (18%) in RPBE. On average rev-vdW-DF2 put the 7 from the gas 0.56 eV (77%) too low, the 5 splittings on the surface 0.29 eV (31%) too low and the 3 recombinations 0.28 eV (22%) too high. In rev-vdW-DF2, 29 differences between them of over 0.2 eV (0.87 on average) were 58% off, and 86% had the right sign. So rev-vdW-DF2 missed our pass mark (0.2 eV and 25%, with differences under 50% off and 85% right in sign). RPBE met it. Trends between faces are barely tested. No measured case had a halogen, a precursor or a large ligand, or was on Mo or a silicide.", "A random 162 steps were searched again on PET-MAD alone, about three times as hard and from another seed. In rev-vdW-DF2 its top was over 0.1 eV lower (about 14% of a typical barrier) in 24, and that much higher in 11. Only 10 of the lower ones were converged saddles that lead to the products, and those were at most 0.5 eV lower.", "As a test of the program alone, VASP made r²SCAN+rVV10 single points on the same structures for 1099 steps of smaller fragments without spin. Its barriers differed from our DFT code's by a mean 0.004 eV (0.6% of their mean size), and by at most 0.03."], "outcome": "The top is a saddle that was converged on DFT's forces, with a negative curvature along its mode. DFT relaxations from its two sides gave the structures before and after it. Those could stop at 0.05 eV/Å, so either may be a shelf and no true minimum.", "top_above_the_reactants_eV": {"rev-vdW-DF2": 1.76, "r²SCAN+rVV10": 1.7, "optB88-vdW": 1.64, "RPBE": 1.63, "range": "0.13 eV, 8% of their mean size (0.12 eV without RPBE)"}, "top_above_the_free_molecule_eV": {"rev-vdW-DF2": 0.29, "r²SCAN+rVV10": 0.0, "optB88-vdW": 0.19, "RPBE": 0.77, "range": "0.77 eV, 246% of their mean size (0.29 eV without RPBE)", "signs": "too near zero to tell"}, "reaction_energy_eV": {"rev-vdW-DF2": -1.07, "r²SCAN+rVV10": -1.22, "optB88-vdW": -1.15, "RPBE": -1.11, "range": "0.15 eV, 13% of their mean size (0.15 eV without RPBE)", "signs": "agree"}, "rates": {"about": "By transition-state theory, at kT/h over the highest in free energy of the top and the two sides, with no tunnelling, diffusion or count of equivalent paths. Where two fragments meet, a constant is per site, and is to be multiplied by both coverages. The adsorbate's atoms vibrate harmonically on a rigid slab, with imaginary modes and those under 50 cm⁻¹ raised to that, which understates the entropy of what is loosely bound.", "°C": [200, 300, 400], "forward": {"rev-vdW-DF2_zero_point_change_to_the_top_eV": -0.25, "rev-vdW-DF2_prefactor_over_the_top_at_300_°C_per_s": "1.2e+14", "log10_rate_constant_per_s": {"rev-vdW-DF2": [-2.2, 0.8, 3.0], "r²SCAN+rVV10": [-1.5, 1.4, 3.5], "optB88-vdW": [-1.0, 1.9, 3.9], "RPBE": [-0.8, 2.0, 4.0], "range": [1.4, 1.2, 1.0], "range_without_RPBE": [1.2, 1.1, 0.9]}}, "backward": {"rev-vdW-DF2_zero_point_change_to_the_top_eV": -0.08, "rev-vdW-DF2_prefactor_over_the_top_at_300_°C_per_s": "1.7e+13", "log10_rate_constant_per_s": {"rev-vdW-DF2": [-16.2, -11.0, -7.4], "r²SCAN+rVV10": [-17.2, -11.8, -8.0], "optB88-vdW": [-15.8, -10.6, -7.0], "RPBE": [-15.2, -10.2, -6.6], "range": [2.0, 1.6, 1.4], "range_without_RPBE": [1.4, 1.2, 1.0]}}, "from_the_gas": {"about": "Of an ideal gas that is trapped at every collision, and then either leaves or takes this step, on 15 sites a nm².", "collisions_per_site_and_s_at_10_Pa": [14000.0, 13000.0, 12000.0], "log10_chance_per_collision": {"rev-vdW-DF2": [-4.3, -3.8, -3.3], "r²SCAN+rVV10": [-1.2, -1.2, -1.2], "optB88-vdW": [-3.3, -2.9, -2.6], "RPBE": [-9.4, -8.0, -6.9], "range": [8.2, 6.8, 5.7], "range_without_RPBE": [3.1, 2.6, 2.1]}}}, "in_rev-vdW-DF2": {"apart": {"CH3NH2*": "N to 1 Si", "CH3*": "C to 1 Si", "NH2*": "N to 1 Si"}, "along_the_path": {"before": {"eV_against_the_top_on_the_structures_mesh": -1.72, "parting_C1–N5_Å": 1.49, "bonded": "N to 1 Si"}, "top": {"eV_against_the_top_on_the_structures_mesh": 0.0, "parting_C1–N5_Å": 2.56, "bonded": "N to 1 Si"}, "after": {"eV_against_the_top_on_the_structures_mesh": -2.34, "parting_C1–N5_Å": 3.55, "bonded": "C to 1 Si; N to 1 Si"}}, "at_the_top": {"bonds_to_the_slab_Å": {"N5–Si(s)": [1.76]}, "own_bonds_Å": {"C1–H2": 1.09, "C1–H3": 1.09, "C1–H4": 1.09, "N5–H6": 1.02, "N5–H7": 1.02}, "bader_charge_e": -0.59, "bader_charges_e": {"C1": -0.08, "H2": 0.05, "H3": 0.04, "H4": 0.03, "N5": -1.4, "H6": 0.38, "H7": 0.38}, "work_function_eV": {"clean": 4.92, "with_it": 4.39}, "moment_of_the_cell_μB": 0.77, "largest_move_of_a_slab_atom_Å": 0.1, "wavenumbers_cm-1": "197i 58 84 92 132 160 309 340 371 468 597 670 789 1355 1360 1501 3014 3188 3192 3397 3499", "structure_Å": "C1 0.00 0.00 2.94; H2 -0.94 -0.33 2.51; H3 0.53 0.83 2.48; H4 0.29 -0.33 3.93; N5 1.36 -1.82 1.74; H6 0.73 -2.56 2.07; H7 2.12 -1.68 2.40; Si(s) 1.75 -1.77 0.03"}}, "notes": ["No barrier was sought between the gas and its adsorbed state."], "run_times": ["a search for a fragment's poses with the learned potential PET-MAD (97 atoms): 303 s on 16 vCPUs (AMD EPYC).", "a search for a step's saddles with the learned potential PET-MAD (97 atoms): 2,522 s on 16 vCPUs (AMD EPYC).", "rev-vdW-DF2 search for a saddle and its ends in our DFT code, with the learned potential PET-MAD choosing the steps, 3 runs (97 atoms): 1,268 to 2,366 s each on 16 vCPUs (AMD EPYC).", "rev-vdW-DF2 relaxation of a slab in our DFT code (90 atoms): 40 s on 16 vCPUs (AMD EPYC).", "rev-vdW-DF2 single point on a slab in our DFT code, with a search for lower electronic states, 4 runs (90 to 97 atoms): 27 to 484 s each on 16 vCPUs (AMD EPYC).", "r²SCAN+rVV10 single point on a slab in our DFT code, with a search for lower electronic states, 3 runs (90 to 97 atoms): 126 to 478 s each on 16 vCPUs (AMD EPYC).", "optB88-vdW single point on a slab in our DFT code, with a search for lower electronic states, 3 runs (90 to 97 atoms): 44 to 387 s each on 16 vCPUs (AMD EPYC).", "RPBE single point on a slab in our DFT code, with a search for lower electronic states, 3 runs (90 to 97 atoms): 29 to 221 s each on 16 vCPUs (AMD EPYC).", "searches for saddles and their ends with a learned potential, and not DFT (97 atoms): 46 s on one shared H100.", "rev-vdW-DF2 force constants of an adsorbate by finite differences in our DFT code, 4 runs (97 atoms): 313 to 790 s each on 16 vCPUs (AMD EPYC)."]}